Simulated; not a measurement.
{"material": "P4mm BaTiO₃(210), distorted by relaxation, on I4/mmm WSi₂(110)", "what": "A dielectric film's permittivity, and the inverse capacitance of its ideal interface, calculated in r²SCAN+rVV10", "check_against_measurements": "The interface capacitance from this method failed its check against measurements, so it is only an ideal, abrupt interface's and shouldn't be taken for a real device's. On six measured capacitors it did worse than guessing, being about 60 m²/F too low for two of amorphous Al₂O₃, for which sapphire stood in, and from 7 too low to 9 too high for the others. The permittivities were far better than guessing, but also missed the bars that were set beforehand: the static one through a few crystals with soft modes, and the electronic one narrowly.", "cell": {"method": "Both lattices are from r²SCAN+rVV10 in VASP, and the electrode is strained to fit the film. This is the pair's smallest fit, whose faces needn't be those that would grow. The learned potential PET-MAD, with D3's dispersion, relaxed 32 placings and chose the endings and how the two lie. r²SCAN+rVV10 in our DFT code then relaxed the stack to 0.01 eV/Å, within any symmetry that it nearly had, and with the electrode's last 3 Å held where that potential left it. The DFT runs have no spin. It wasn't searched for unstable modes, and nothing tests whether the two would react.", "film": {"bulk_lattice_lengths_A": [3.976, 3.976, 4.038], "atoms": 120, "thickness_between_outer_atoms_A": 20.6, "plane_at_the_interface_before_relaxing": "2 Ti and 4 O"}, "electrode": {"bulk_lattice_lengths_A": [3.204, 3.204, 7.795], "atoms": 60, "thickness_between_outer_atoms_A": 9.8, "plane_at_the_interface_before_relaxing": "4 W and 8 Si", "strain_in_the_plane": "+3.1% and −1.4%"}, "shortest_distance_across": "1.69 Å, from the electrode's Si to the film's O"}, "warnings": ["Some of these results are doubtful; see the notes after them."], "with_frozen_ions": {"method": "r²SCAN+rVV10, with electrons and then holes drawn in by a charged sheet over the film. The ions are frozen.", "program": "our DFT code", "no_value": "The gate changed the filling of the film's own levels by more than our limit, which is 2% of the added carriers, with both electrons and holes. That says nothing of a real stack's leakage, since this functional's gaps are too narrow and the levels may belong to the film's cut faces."}, "bulk_crystal": {"method": "The dielectric response of the film's bulk crystal in r²SCAN+rVV10, along the film's normal, at 0 K and in a fixed cell", "program": "our DFT code", "known_error": "Against measurements, the electronic value was 5% too high on average (41 crystals). The static one was a median of 5% off (43), but up to 60% too high where a mode is soft, and over three times too high in rutile.", "why_null": "The crystal has an unstable mode at 0 K, and so no static permittivity.", "pressure_at_this_lattice_GPa": 0.0, "static_permittivity": null, "electronic_permittivity": 5.81}, "structure": {"about": "As relaxed above. The first 120 atoms are the film's.", "cell_in_the_plane_A": [[8.076, 0.0], [0.0, 8.891]], "symbols": "Ba O Ti O O Ba O Ti O O Ba O Ti O O Ba O Ti O O Ba O Ti O O Ba O Ti O O Ba O Ti O O Ba O Ti O O Ba O Ti O O Ba O Ti O O Ba O Ti O O Ba O Ti O O Ba O Ti O O Ba O Ti O O Ba O Ti O O Ba O Ti O O Ba O Ti O O Ba O Ti O O Ba O Ti O O Ba O Ti O O Ba O Ti O O Ba O Ti O O Ba O Ti O O Ba O Ti O O W Si Si W Si Si W Si Si W Si Si W Si Si W Si Si W Si Si W Si Si W Si Si W Si Si W Si Si W Si Si W Si Si W Si Si W Si Si W Si Si W Si Si W Si Si W Si Si W Si Si", "positions_A": "8.07 1.98 37.67; 1.99 6.68 37.84; 2.04 8.06 36.81; 4.01 8.38 36.97; 2.00 3.64 36.96; 0.02 5.53 36.36; 1.99 1.14 36.22; 2.06 2.92 35.27; 3.99 2.83 35.21; 1.99 7.28 35.17; 0.02 0.17 34.27; 1.98 4.60 34.33; 2.13 6.33 33.36; 3.96 6.36 33.45; 2.00 1.88 33.38; 0.03 3.69 32.54; 1.99 8.13 32.51; 2.11 1.05 31.68; 3.97 1.01 31.60; 1.99 5.46 31.67; 0.04 7.23 30.74; 1.99 2.78 30.74; 2.11 4.54 29.80; 3.96 4.56 29.86; 1.99 0.10 29.80; 0.03 1.89 28.95; 1.99 6.33 28.96; 2.11 8.14 28.12; 3.97 8.09 28.04; 1.99 3.68 28.09; 0.03 5.43 27.17; 1.99 0.98 27.16; 2.11 2.74 26.23; 3.96 2.77 26.28; 2.00 7.18 26.24; 0.03 0.10 25.39; 1.98 4.53 25.37; 2.11 6.34 24.57; 3.97 6.28 24.48; 1.99 1.89 24.51; 0.03 3.64 23.58; 1.98 8.07 23.61; 2.11 0.94 22.67; 3.96 0.97 22.73; 1.99 5.37 22.63; 0.03 7.18 21.83; 1.99 2.73 21.76; 2.10 4.54 20.97; 3.97 4.48 20.88; 1.96 0.06 21.00; 0.01 1.85 20.03; 1.99 6.23 19.98; 2.13 8.05 19.15; 3.95 8.09 19.31; 2.08 3.61 18.84; 0.01 5.43 18.22; 1.81 0.89 18.37; 2.09 2.38 17.41; 4.02 2.14 17.31; 2.14 7.31 17.41; 4.04 1.98 37.67; 6.03 6.68 37.84; 6.08 8.06 36.81; 8.05 8.38 36.97; 6.04 3.64 36.96; 4.06 5.53 36.36; 6.03 1.14 36.22; 6.10 2.93 35.27; 8.03 2.84 35.21; 6.03 7.28 35.17; 4.06 0.17 34.27; 6.02 4.60 34.34; 6.16 6.33 33.35; 8.00 6.36 33.45; 6.04 1.88 33.38; 4.07 3.69 32.54; 6.03 8.12 32.51; 6.15 1.06 31.68; 8.00 1.01 31.60; 6.03 5.46 31.67; 4.07 7.23 30.74; 6.02 2.78 30.74; 6.15 4.55 29.79; 8.00 4.56 29.86; 6.03 0.09 29.80; 4.07 1.89 28.95; 6.03 6.32 28.96; 6.15 8.15 28.11; 8.00 8.09 28.04; 6.03 3.67 28.09; 4.07 5.43 27.17; 6.03 0.97 27.16; 6.15 2.76 26.22; 8.00 2.77 26.28; 6.03 7.17 26.24; 4.07 0.10 25.39; 6.02 4.52 25.38; 6.15 6.36 24.56; 8.01 6.29 24.48; 6.02 1.88 24.51; 4.07 3.63 23.59; 6.03 8.05 23.62; 6.15 0.96 22.66; 8.00 0.98 22.73; 6.05 5.36 22.63; 4.07 7.18 21.84; 6.02 2.70 21.77; 6.12 4.57 20.95; 8.00 4.47 20.82; 6.04 0.05 21.00; 4.07 1.82 20.03; 6.00 6.21 20.00; 6.18 8.08 19.13; 7.99 7.94 19.25; 5.96 3.61 18.84; 4.04 5.42 18.25; 6.19 0.90 18.37; 6.02 2.43 17.36; 8.05 2.90 17.19; 5.87 7.27 17.43; 4.02 5.45 6.15; 5.40 7.69 6.00; 6.67 0.98 6.00; 6.04 8.78 8.34; 7.39 2.11 8.27; 4.69 6.56 8.28; 4.03 5.44 10.55; 5.36 7.67 10.55; 6.71 1.00 10.61; 6.04 8.79 12.80; 7.40 2.11 12.91; 4.68 6.58 12.79; 4.05 1.09 15.17; 5.49 7.63 15.82; 6.65 0.83 15.11; 4.02 1.00 6.15; 5.40 3.25 6.00; 6.67 5.42 6.00; 6.04 4.33 8.34; 7.39 6.56 8.27; 4.69 2.11 8.28; 4.01 1.00 10.58; 5.37 3.21 10.57; 6.71 5.45 10.55; 6.07 4.31 12.81; 7.38 6.57 12.81; 4.68 2.08 12.90; 3.96 5.57 14.88; 5.29 3.41 15.07; 6.62 5.52 14.99; 8.06 3.22 6.15; 1.37 5.47 6.00; 2.63 7.64 6.00; 2.00 6.56 8.34; 3.35 8.78 8.27; 0.65 4.33 8.28; 8.06 3.22 10.56; 1.33 5.44 10.56; 2.69 7.68 10.56; 1.96 6.54 12.72; 3.37 8.75 12.97; 0.64 4.33 12.82; 8.07 7.63 14.96; 1.38 5.51 14.96; 2.53 7.56 15.78; 8.06 7.67 6.15; 1.37 1.02 6.00; 2.63 3.20 6.00; 2.00 2.11 8.34; 3.35 4.33 8.27; 0.65 8.78 8.28; 8.05 7.68 10.56; 1.33 1.00 10.58; 2.67 3.21 10.56; 1.99 2.11 12.85; 3.36 4.36 12.78; 0.67 8.76 12.84; 8.12 3.16 15.21; 1.45 0.87 15.08; 2.68 3.33 15.00"}, "notes_on_the_results": {"warnings": ["In the film's middle, bonds have changed by 0.05 Å rms and the spacing by +0.4%. So it is no longer quite the named crystal."]}, "run_times": ["structure search with the learned potential PET-MAD and D3 (180 atoms): 451 s on 16 vCPUs (AMD EPYC).", "r²SCAN+rVV10 relaxation of the stack in our DFT code (180 atoms): 669 s on 32 vCPUs (AMD EPYC).", "r²SCAN+rVV10 gating of the stack with frozen ions in our DFT code, 2 runs (180 atoms): 526 to 584 s each on 32 vCPUs (AMD EPYC).", "r²SCAN+rVV10 dielectric response of the bulk crystal in our DFT code (5 atoms): 34 s on 16 vCPUs (AMD EPYC)."]}